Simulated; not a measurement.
{"formula": "Mn5Fe3", "space_group": "Cmmm", "property": "Bader charges", "method": {"name": "r²SCAN, with Bader's analysis of the density", "program": "our DFT code", "known_error": "In our tests on over 100 crystals, our DFT code's and VASP's mean charges of an element differed by 0.01 e in the median, and by about 0.3 e at most, in perchlorates, where our DFT code's match a calculation with all the electrons."}, "notes": ["Sites are numbered by element in the order of the structure's list, and are given only where an element's atoms differ by 0.05 e or more.", "A Bader charge is not an oxidation state: in a salt it's usually smaller, and in an alloy it also counts how the atoms share the space.", "Our own script averages the atoms' charges, and gives any maximum of the density on a bond between two like atoms of a non-metal or metalloid to those atoms.", "Electrons between the atoms, as in an electride, count as an atom's unless the density has a maximum there.", "The remaining notes are on the crystal's structure and ground state.", "r²SCAN puts the magnetic metals Cr, Fe and Co too low in energy beside many of their compounds, so one that has been made can seem unstable, most of all where that element is among its competing phases.", "r²SCAN can give a metal moments that are too large, or that the real one lacks, and can choose the wrong order.", "r²SCAN's large moments on Mn made several metals' volumes over 5% too large in our tests."], "values": {"mean_charges_e": {"Mn": 0.15, "Fe": -0.25}, "charges_of_unlike_sites_e": {"Mn1": 0.11, "Mn2": 0.13, "Mn3": 0.19, "Fe1": -0.18, "Fe2": -0.28}, "mean_basin_volumes_Å3": {"Mn": 12.4, "Fe": 13.1}}, "structure": {"cell": {"a": 7.511, "b": 7.818, "c": 3.449}, "sites": [["Mn", "2a", 0, 0, 0], ["Mn", "4e", 0.25, 0.25, 0], ["Mn", "4j", 0, 0.2441, 0.5], ["Fe", "2b", 0.5, 0, 0], ["Fe", "4h", 0.2629, 0, 0.5]], "relaxed_in": "r²SCAN", "starting_structure": "a calculated one from the Alexandria database"}, "ground_state": {"method": "r²SCAN", "program": "our DFT code", "energy_above_hull_meV_per_atom": 71, "magnetic_order": "ferrimagnetic"}, "run_times": {"this_property": ["Our DFT code, r²SCAN single point with Bader charges (8 atoms, 900 k-points, spin-polarised): 32 s on 16 vCPUs (AMD EPYC)."]}}